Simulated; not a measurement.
{"formula": "HoAuIn", "space_group": "P-62m", "property": "relaxed structure and formation energy", "method": {"name": "r²SCAN", "program": "our DFT code", "known_error": "On compounds of trivalent lanthanides with 4f in the core in our tests, it missed measured volumes by 1.5% and five formation enthalpies by 0.1 eV per atom on average. Its competing phases and elements may have used one too. Put on one zero, their energies agreed within 0.13 meV per atom in nine of ten, but about one magnetic run in fifty ended in another state."}, "notes": ["A learned potential took the relaxation's first steps, and DFT finished it. No distortion of lower symmetry was looked for, except any that an order of spins or orbitals brings, so the crystal may be unstable against one.", "The values with spin–orbit coupling rest on a further run, with no atom moved. All the others leave it out. The coupling's change in the states at the Fermi level is from a coarse mesh of k-points, which in our tests left it up to 0.06 per eV per atom off.", "The hull is built from a list of measured and predicted phases of these elements, in the same method. Most of those were relaxed by a learned potential and then loosely by DFT, which in a few left the potential's cell as it was.", "The states at the Fermi level are averaged over about 0.1 eV.", "A label such as Au1 counts that element's sites, in the structure's order.", "The formation energy is relative to hcp Ho (taken without spin, though weak 5d moments would lower it by about 20 meV per atom), fcc Au and tetragonal In.", "Ho is calculated as trivalent, with its 4f electrons held in the core, so their moment and levels are left out. Its PAW file is pslibrary's, regenerated with an added f projector that was set by agreement with VASP.", "Holding 4f in the core leaves false steps in formation energy from one lanthanide to the next. The energy above the hull mostly cancels these steps. A frozen 4f shell overstates the lanthanides' contraction. In our r²SCAN tests against measured cells, insulators' volumes were typically 2% too large with Pr or Nd and 1 to 2% too small with Dy to Tm, against 0.5% too large with Y, La or Lu.", "Its values with spin–orbit coupling are our DFT code's without it, plus the changes that VASP finds in r²SCAN, since our DFT code can't add it with our PAW files that hold 4f electrons in the core."], "values": {"formation_energy_eV_per_atom": -0.874, "energy_above_hull_meV_per_atom": 0, "band_gap_eV": 0.0, "states_at_fermi_level_per_eV_per_atom": 0.32, "unenhanced_sommerfeld_coefficient_mJ_per_K2_per_mol_of_atoms": 0.77, "density_g_per_cm3": 11.8, "volume_Å3_per_atom": 22.37, "magnetic_order_without_4f_moments": "none", "formation_energy_with_spin_orbit_eV_per_atom": -0.878, "band_gap_with_spin_orbit_eV": 0.0, "states_at_fermi_level_with_spin_orbit_per_eV_per_atom": 0.31, "dimensions_of_bonding": 3, "is_polar": false, "nearest_neighbours_Å": {"Au–In": 2.81, "Ho–Au": 3.05}, "neighbours": {"Ho": "5 Au (4 at 3.05 and 1 at 3.11 Å) and 6 In (2 at 3.23 and 4 at 3.36 Å)", "Au1": "6 In at 2.81 Å and 3 Ho at 3.11 Å", "Au2": "3 In at 2.88 Å and 6 Ho at 3.05 Å", "In": "4 Au (2 at 2.81 and 2 at 2.88 Å) and 6 Ho (2 at 3.23 and 4 at 3.36 Å)"}, "shortest_distances_of_other_pairs_Å": {"In–In": 3.51, "Ho–Ho": 3.9, "Au–Au": 3.9}, "lowest_mixture_of_other_formulas": [{"formula": "Ho2Au2In", "space_group": "P4/mbm", "share_of_atoms": 0.556, "formation_energy_eV_per_atom": -0.935, "structure_is_from": "the Materials Project"}, {"formula": "HoIn3", "space_group": "Pm-3m", "share_of_atoms": 0.222, "formation_energy_eV_per_atom": -0.515, "structure_is_from": "the Materials Project"}, {"formula": "HoAu2In", "space_group": "Fm-3m", "share_of_atoms": 0.222, "formation_energy_eV_per_atom": -0.792, "structure_is_from": "the Materials Project"}], "energy_above_that_mixture_meV_per_atom": -64}, "measured": ["Measured at an unlisted temperature: a = 7.683 Å and c = 3.877 Å (Zeitschrift für Metallkunde 68, 493, 1977; COD 1510178). The relaxed volume is 1.6% larger. In the measured cell, the relaxed fractional coordinates put every atom within 0.14 Å of its measured place. One In atom's 2 nearest In in the measured crystal lie at a mean of 3.26 Å, and in the relaxed one the same atoms lie at a mean of 3.51 Å. One Au atom's 6 nearest In in the measured crystal lie at a mean of 2.70 Å, and in the relaxed one the same atoms lie at a mean of 2.81 Å. Either the calculation or the measurement may be at fault, since published coordinates are often much less sure than the cell.", "The measured magnetic order is antiferromagnetic, with k = (0, 1/2, 1/2) and (0, 0, 1/2), at 1.5 K, by neutron diffraction, on a polycrystal (Bażela et al., Acta Physica Polonica B, 2001). The calculation holds the 4f electrons of Ho in the core, and so leaves out their moments.", "The measured ordered moment of its Ho atoms is 6 ± 0.1 μB, at 1.5 K, by neutron diffraction, on a polycrystal (Bażela et al., Acta Physica Polonica B, 2001). The calculation holds the 4f electrons of Ho in the core, and so leaves out their moments.", "The measured Néel temperature is 4.8 K, from the magnetisation, on a polycrystal (Bażela et al., Acta Physica Polonica B, 2001). The calculation holds the 4f electrons of Ho in the core, and so leaves out their moments.", "A real order can be non-collinear, or repeat over a longer distance than any of the few arrangements that are calculated.", "An ordered moment that is measured by neutrons includes the orbital part, and in an antiferromagnet is lowered by zero-point fluctuations of the spins, while a calculated one is the spin within a sphere.", "Measured: volume 22.02 Å³/atom (diffraction)."], "structure": {"cell": {"a": 7.719, "c": 3.901}, "sites": [["Ho", "3f", 0.403, 0, 0], ["Au", "1a", 0, 0, 0], ["Au", "2d", "1/3", "2/3", 0.5], ["In", "3g", 0.7371, 0, 0.5]], "relaxed_in": "r²SCAN", "before_relaxation": {"source": "a measured one from the Crystallography Open Database", "space_group": "P-62m", "cell": {"a": 7.683, "c": 3.877}, "sites": [["Ho", "3f", 0.415, 0, 0], ["Au", "1a", 0, 0, 0], ["Au", "2d", "1/3", "2/3", 0.5], ["In", "3g", 0.755, 0, 0.5]]}}, "notes_on_the_results": {"notes": ["Learned potentials relaxed some other structures of this formula and put them higher, and DFT didn't calculate them, so one may still be lower. The nearest are in space groups Pnma and C2/m, and are estimated to lie about 45 and 80 meV per atom higher.", "The relaxed crystal is itself among the listed phases, one from the Materials Project, and the Materials Project or the COD lists a sample in its space group.", "No lower state came from starting with parallel spins."]}, "run_times": {"relaxation_and_ground_state": ["Our DFT code, r²SCAN single point, 5 runs (9 atoms): from 17 s (225 k-points, light settings) to 33 s (54 k-points, spin-polarised) on 4 vCPUs (AMD EPYC), summing to 1.9 min.", "Our DFT code, r²SCAN relaxation (9 atoms, 250 k-points, 6 steps): 34 s on 4 vCPUs (AMD EPYC).", "Our DFT code, r²SCAN relaxation (9 atoms, 637 k-points, 5 steps): 19 s on 16 vCPUs (AMD EPYC).", "Our DFT code, r²SCAN single point with band energies (9 atoms, 250 k-points, bands at 128 k-points): 16 s on 16 vCPUs (AMD EPYC)."]}}